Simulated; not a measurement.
{"material": "amorphous Lu₀.₉Al₀.₁O₁.₅ on monolayer MoS₂", "family": "amorphous insulators on monolayer channels", "design": {"channel": "MoS2", "host": "Lu", "guest": "Al", "share": 0.1, "nitrogen": 0}, "what": "one periodic stack of partly crystallised Lu₀.₉Al₀.₁O₁.₅ and monolayer MoS₂, with two interfaces", "formula": "Al4Lu40Mo12H8O70S24", "method": "A stack is periodic, with one perfect trigonal prismatic sheet of 12 formula units between the two faces of a film of the insulator. The film was melted and quenched alone by the learned potential PET-MAD, with every mass set to 25 u, and four hydrogens on each face, which extra anions balance (two H₂O in an oxide). Restraints kept it within 21 Å, the anions apart, and each hydrogen on an anion near its face. That potential, with D3's dispersion, laid the sheet on the film and set the stack's height. Then r²SCAN+rVV10 relaxed its atoms for up to about eight steps at Γ, and r²SCAN at one other k-point lined up the sheet and the film's middle by the potentials at their atoms. The insulator's edges are medians over 6 cells of the glass alone, which PET-MAD quenched and r²SCAN relaxed. They are from PBE0 with 1/ε∞ of exact exchange, in one snapshot of PET-MAD's zero-point and 300 K vibrations. The sheet is cut from the 2H crystal, as r²SCAN+rVV10 relaxes that. Its edges are the free sheet's in HSE06, each moved as spin–orbit coupling moves r²SCAN's. The code is our DFT code, but for the crystal, the spin–orbit shifts and the glass's ε∞, which are VASP's.", "check_against_measurements": {"summary": "This method failed its check, against 20 barriers for holes by photoemission on MoS₂ and WS₂ of one or more layers. A change of insulator was 1.31 eV off (root mean square), where 0.5 was allowed and predicting no change gives 1.28. The values were 1.0 eV off, and the worst, one each of TiO₂ and ZnO, 2.5 eV. Three changes of channel on silica were 0.95 eV off, against 0.57. Six conduction edges by internal photoemission were from 0.4 eV too low to 1.4 eV too high. These figures are from before hydrogen was tethered to the anions in the melt. The channel's gap, which the barrier for electrons subtracts, is unchecked, as are the density, the permittivity and the bonds.", "properties": {}}, "caveats": ["The barriers rest on the dipoles of the film's faces, which the potential and the assumed amount of hydrogen set, and the standard errors leave that out. The potential feels no long-range field, and nothing keeps a film unpolarised. So a stack's barriers are for the film's middle, between faces whose own can differ by 2 eV. An insulator that is grown on a sheet may meet it quite differently, and its screening of the sheet's gap isn't included.", "A stack has a gap if r²SCAN gives it over 0.3 eV at its one k-point. The others are averaged in, and the mean is unsound if they are the majority.", "By our own rule, a cell is partly crystallised if its cations' strongest Bragg peak is over half a perfect crystal's. Glassy ones have 0.15 to 0.4 of it, and some lie between.", "The hybrid's gaps of these glasses can miss those of real films by about 2 eV either way. Silica's is 9.9 eV against a measured 8.9 (Afanas'ev and Stesmans, 2000).", "The quick quench leaves defects in some films, such as molecules of water, or silicon with under four anions."], "this_stack": {"electron_barrier_ev": 3.529, "hole_barrier_ev": 0.106, "r2scan_gap_at_one_k_point_ev": 1.012}, "mean_of_all_stacks": {"electron_barrier_ev": 3.189, "hole_barrier_ev": 0.446, "percent_with_a_gap": 100.0}, "partly_crystallised": true, "strongest_bragg_peak_of_the_cations": 0.549, "closest_pair_across_without_hydrogen": {"atoms": "S–O", "angstrom": 2.71}, "hydrogens_on_no_anion": 0, "oxygens_with_two_or_more_hydrogens": 0, "quench_ps": 14.1, "structure_from_learned_potential": {"lattice_angstrom": [[11.0, 0.0, 0.0], [-5.5, 9.526, 0.0], [0.0, 0.0, 22.561]], "sites_fractional": [["Mo", 0.1721, 0.6594, 0.0788], ["S", 0.8413, 0.3266, 0.0066], ["S", 0.8392, 0.3253, 0.1435], ["Mo", 0.3396, 0.9946, 0.0776], ["S", 0.0093, 0.6606, 0.0079], ["S", 0.0046, 0.6585, 0.1467], ["Mo", 0.1738, 0.1598, 0.0774], ["S", 0.8415, 0.8257, 0.0072], ["S", 0.8413, 0.8277, 0.1458], ["Mo", 0.3418, 0.4932, 0.0787], ["S", 0.0091, 0.1607, 0.0075], ["S", 0.0066, 0.1596, 0.1454], ["Mo", 0.5048, 0.8244, 0.0788], ["S", 0.177, 0.4958, 0.0099], ["S", 0.1729, 0.4919, 0.1474], ["Mo", 0.5046, 0.3246, 0.0759], ["S", 0.1733, 0.9929, 0.0085], ["S", 0.1722, 0.993, 0.1466], ["Mo", 0.6746, 0.6624, 0.0769], ["S", 0.3391, 0.3269, 0.0082], ["S", 0.341, 0.3252, 0.1466], ["Mo", 0.8424, 0.9926, 0.0754], ["S", 0.5074, 0.6617, 0.0096], ["S", 0.5088, 0.6601, 0.1475], ["Mo", 0.6716, 0.1601, 0.0749], ["S", 0.3391, 0.8262, 0.0101], ["S", 0.3395, 0.8286, 0.1476], ["Mo", 0.8425, 0.4941, 0.0755], ["S", 0.5037, 0.1584, 0.0066], ["S", 0.508, 0.1615, 0.145], ["Mo", 0.0067, 0.8252, 0.0772], ["S", 0.673, 0.4943, 0.0073], ["S", 0.6734, 0.4925, 0.1422], ["Mo", 0.008, 0.3264, 0.0766], ["S", 0.6686, 0.9882, 0.0083], ["S", 0.6771, 0.9953, 0.1433], ["Lu", 0.7549, 0.1631, 0.725], ["O", 0.7981, 0.3757, 0.6946], ["O", 0.6005, 0.0373, 0.269], ["Lu", 0.6488, 0.5729, 0.3885], ["Lu", 0.9797, 0.5662, 0.3405], ["Lu", 0.9493, 0.2438, 0.8495], ["Al", 0.4749, 0.7364, 0.4682], ["O", 0.7506, 0.791, 0.3685], ["Lu", 0.4613, 0.8245, 0.733], ["Lu", 0.4794, 0.4875, 0.6925], ["O", 0.7832, 0.1401, 0.3641], ["Lu", 0.3017, 0.581, 0.6043], ["O", 0.9702, 0.9057, 0.5294], ["O", 0.6875, 0.6533, 0.7303], ["O", 0.4313, 0.4296, 0.3836], ["O", 0.3195, 0.2361, 0.525], ["Lu", 0.8961, 0.4868, 0.7796], ["O", 0.4814, 0.3047, 0.6524], ["Lu", 0.0254, 0.7587, 0.4964], ["O", 0.9153, 0.125, 0.7697], ["O", 0.2002, 0.3087, 0.3014], ["Lu", 0.7968, 0.8441, 0.4644], ["O", 0.2166, 0.1444, 0.7267], ["O", 0.3387, 0.6171, 0.4215], ["Lu", 0.6055, 0.9292, 0.8739], ["O", 0.782, 0.5906, 0.6211], ["O", 0.4156, 0.7725, 0.5344], ["Lu", 0.6946, 0.4724, 0.2616], ["O", 0.9867, 0.8839, 0.799], ["Lu", 0.1233, 0.4881, 0.4489], ["O", 0.514, 0.0724, 0.5589], ["O", 0.6556, 0.806, 0.8232], ["Lu", 0.8125, 0.9079, 0.7567], ["O", 0.6002, 0.3763, 0.5245], ["O", 0.9709, 0.676, 0.7132], ["O", 0.2522, 0.0094, 0.6395], ["Lu", 0.9612, 0.8701, 0.3234], ["O", 0.1006, 0.7037, 0.5737], ["O", 0.9181, 0.877, 0.6774], ["O", 0.0551, 0.4721, 0.8797], ["O", 0.4596, 0.7428, 0.3015], ["O", 0.1605, 0.2951, 0.4304], ["O", 0.4261, 0.5512, 0.8807], ["O", 0.0857, 0.4788, 0.7652], ["O", 0.9203, 0.0568, 0.4352], ["Lu", 0.6353, 0.206, 0.3432], ["Lu", 0.7915, 0.4237, 0.4723], ["Lu", 0.1172, 0.0927, 0.4759], ["O", 0.4612, 0.3658, 0.7766], ["O", 0.8025, 0.2822, 0.8067], ["Lu", 0.0921, 0.3164, 0.7155], ["Lu", 0.9843, 0.2979, 0.57], ["Lu", 0.2624, 0.2073, 0.6164], ["Lu", 0.2405, 0.927, 0.3895], ["O", 0.0121, 0.5974, 0.4372], ["O", 0.1784, 0.7515, 0.3249], ["Lu", 0.3552, 0.4148, 0.4733], ["Lu", 0.45, 0.1594, 0.4883], ["O", 0.6165, 0.8901, 0.4379], ["O", 0.0903, 0.4504, 0.3536], ["Lu", 0.301, 0.8868, 0.5797], ["O", 0.0756, 0.1607, 0.5666], ["Lu", 0.6602, 0.9186, 0.3402], ["O", 0.7069, 0.8223, 0.5589], ["O", 0.0912, 0.4595, 0.6383], ["O", 0.2499, 0.9326, 0.4908], ["O", 0.7879, 0.5804, 0.8347], ["O", 0.5549, 0.6265, 0.4722], ["O", 0.3849, 0.7912, 0.6452], ["O", 0.211, 0.4567, 0.5284], ["O", 0.5626, 0.5586, 0.289], ["O", 0.4888, 0.572, 0.607], ["O", 0.183, 0.0077, 0.3115], ["Lu", 0.6459, 0.2832, 0.6096], ["Lu", 0.6531, 0.5967, 0.5534], ["Lu", 0.3245, 0.5239, 0.3335], ["O", 0.0256, 0.8768, 0.4142], ["O", 0.9195, 0.1817, 0.6575], ["Al", 0.3652, 0.9534, 0.8176], ["Lu", 0.5903, 0.9262, 0.5964], ["O", 0.9243, 0.3205, 0.4724], ["Lu", 0.4297, 0.1444, 0.7188], ["Lu", 0.1185, 0.9102, 0.719], ["O", 0.8711, 0.6611, 0.294], ["O", 0.7848, 0.0893, 0.5554], ["Lu", 0.3726, 0.8651, 0.2807], ["Lu", 0.8939, 0.9866, 0.6013], ["O", 0.2695, 0.3813, 0.6613], ["Lu", 0.3273, 0.2266, 0.3266], ["O", 0.8473, 0.3961, 0.5668], ["O", 0.6683, 0.923, 0.6927], ["O", 0.5249, 0.2809, 0.2888], ["O", 0.4496, 0.9894, 0.3579], ["Al", 0.8278, 0.6903, 0.6845], ["Lu", 0.9616, 0.5461, 0.6349], ["Al", 0.2868, 0.2313, 0.7972], ["O", 0.7431, 0.4454, 0.3744], ["O", 0.1834, 0.3079, 0.8167], ["O", 0.6363, 0.2114, 0.4411], ["Lu", 0.0122, 0.2252, 0.3575], ["O", 0.5499, 0.0176, 0.7983], ["O", 0.8915, 0.0171, 0.2932], ["O", 0.7967, 0.6374, 0.4748], ["O", 0.3294, 0.0955, 0.8219], ["O", 0.8301, 0.3779, 0.2799], ["O", 0.5722, 0.1059, 0.672], ["O", 0.3148, 0.1443, 0.4142], ["O", 0.8022, 0.0758, 0.8959], ["Lu", 0.5897, 0.5824, 0.8181], ["Lu", 0.7575, 0.1129, 0.4619], ["Lu", 0.2567, 0.5579, 0.8282], ["O", 0.3495, 0.7946, 0.8464], ["O", 0.4113, 0.6101, 0.7548], ["O", 0.3047, 0.9054, 0.7437], ["H", 0.6513, 0.0605, 0.2318], ["H", 0.5844, 0.648, 0.2721], ["H", 0.8628, 0.3467, 0.2482], ["H", 0.9149, 0.052, 0.2532], ["H", 0.0466, 0.4988, 0.9193], ["H", 0.8582, 0.6798, 0.8355], ["H", 0.0295, 0.939, 0.8339], ["H", 0.4085, 0.5066, 0.9188]]}, "structure_after_r2scan": {"lattice_angstrom": [[11.0, 0.0, 0.0], [-5.5, 9.526, 0.0], [0.0, 0.0, 22.561]], "sites_fractional": [["Mo", 0.2165, 0.6318, 0.0779], ["S", 0.8832, 0.2981, 0.0076], ["S", 0.8836, 0.2973, 0.1458], ["Mo", 0.3834, 0.9667, 0.0768], ["S", 0.0511, 0.6331, 0.0087], ["S", 0.0498, 0.6322, 0.1473], ["Mo", 0.217, 0.1328, 0.077], ["S", 0.884, 0.7991, 0.0076], ["S", 0.8852, 0.8021, 0.1469], ["Mo", 0.3843, 0.4662, 0.0783], ["S", 0.0503, 0.1331, 0.0071], ["S", 0.0504, 0.1325, 0.1461], ["Mo", 0.5505, 0.7987, 0.0794], ["S", 0.2189, 0.4667, 0.0089], ["S", 0.2166, 0.4652, 0.1475], ["Mo", 0.5487, 0.2986, 0.0757], ["S", 0.2164, 0.9657, 0.0077], ["S", 0.2175, 0.9665, 0.1468], ["Mo", 0.7182, 0.6348, 0.0778], ["S", 0.3824, 0.3004, 0.0074], ["S", 0.3836, 0.2981, 0.1466], ["Mo", 0.8838, 0.9661, 0.0764], ["S", 0.5519, 0.6343, 0.0094], ["S", 0.551, 0.6324, 0.1479], ["Mo", 0.7159, 0.1318, 0.0764], ["S", 0.385, 0.7986, 0.0088], ["S", 0.3822, 0.8006, 0.1474], ["Mo", 0.8849, 0.4655, 0.0774], ["S", 0.5496, 0.1315, 0.0063], ["S", 0.5494, 0.1346, 0.145], ["Mo", 0.0504, 0.7996, 0.0776], ["S", 0.7183, 0.4678, 0.008], ["S", 0.7161, 0.4644, 0.1448], ["Mo", 0.0509, 0.2994, 0.077], ["S", 0.7134, 0.9625, 0.0082], ["S", 0.7193, 0.9672, 0.1464], ["Lu", 0.7424, 0.1731, 0.7244], ["O", 0.7823, 0.384, 0.693], ["O", 0.5975, 0.0355, 0.264], ["Lu", 0.6271, 0.5767, 0.3913], ["Lu", 0.971, 0.572, 0.3373], ["Lu", 0.9325, 0.2591, 0.8517], ["Al", 0.4587, 0.7426, 0.4671], ["O", 0.7369, 0.7914, 0.3665], ["Lu", 0.4457, 0.8417, 0.7306], ["Lu", 0.4619, 0.4999, 0.6944], ["O", 0.7702, 0.1449, 0.3627], ["Lu", 0.2833, 0.5917, 0.604], ["O", 0.9582, 0.9116, 0.5266], ["O", 0.6747, 0.6625, 0.7313], ["O", 0.4108, 0.4333, 0.3834], ["O", 0.3057, 0.2413, 0.525], ["Lu", 0.8765, 0.4994, 0.7739], ["O", 0.4683, 0.3155, 0.656], ["Lu", 0.0123, 0.7635, 0.4926], ["O", 0.899, 0.1349, 0.7742], ["O", 0.1853, 0.3126, 0.2986], ["Lu", 0.7831, 0.8493, 0.4639], ["O", 0.219, 0.1528, 0.7304], ["O", 0.3216, 0.6264, 0.4205], ["Lu", 0.5905, 0.9424, 0.8726], ["O", 0.77, 0.6062, 0.6201], ["O", 0.4038, 0.779, 0.5341], ["Lu", 0.6844, 0.4811, 0.2673], ["O", 0.9738, 0.893, 0.798], ["Lu", 0.1061, 0.4932, 0.4489], ["O", 0.499, 0.079, 0.559], ["O", 0.6522, 0.8211, 0.8275], ["Lu", 0.8003, 0.9199, 0.7565], ["O", 0.584, 0.3825, 0.5246], ["O", 0.958, 0.6867, 0.7106], ["O", 0.2083, 0.003, 0.6317], ["Lu", 0.9492, 0.8733, 0.3213], ["O", 0.0918, 0.701, 0.5667], ["O", 0.9023, 0.8884, 0.6782], ["O", 0.0757, 0.4642, 0.8983], ["O", 0.4504, 0.7441, 0.2997], ["O", 0.1449, 0.3022, 0.4299], ["O", 0.419, 0.562, 0.884], ["O", 0.0678, 0.4927, 0.7739], ["O", 0.9059, 0.0613, 0.434], ["Lu", 0.6237, 0.21, 0.3401], ["Lu", 0.7763, 0.4296, 0.4733], ["Lu", 0.104, 0.0983, 0.4752], ["O", 0.4535, 0.3794, 0.7803], ["O", 0.7891, 0.2987, 0.8076], ["Lu", 0.0764, 0.3342, 0.7168], ["Lu", 0.9691, 0.3044, 0.5717], ["Lu", 0.2492, 0.2135, 0.6174], ["Lu", 0.2323, 0.934, 0.3867], ["O", 0.9896, 0.5972, 0.4333], ["O", 0.1737, 0.7541, 0.3231], ["Lu", 0.3364, 0.4188, 0.4746], ["Lu", 0.4373, 0.1672, 0.487], ["O", 0.6024, 0.8946, 0.4365], ["O", 0.0744, 0.4524, 0.3527], ["Lu", 0.2841, 0.8957, 0.5778], ["O", 0.0626, 0.1701, 0.5658], ["Lu", 0.6502, 0.9222, 0.3395], ["O", 0.6946, 0.8282, 0.5574], ["O", 0.0749, 0.4711, 0.6419], ["O", 0.2383, 0.9385, 0.4874], ["O", 0.7842, 0.5988, 0.8355], ["O", 0.5354, 0.6305, 0.4724], ["O", 0.3663, 0.8035, 0.6446], ["O", 0.1943, 0.4634, 0.5292], ["O", 0.5511, 0.5646, 0.2889], ["O", 0.4733, 0.5854, 0.6095], ["O", 0.1713, 0.0134, 0.3085], ["Lu", 0.6253, 0.2855, 0.6102], ["Lu", 0.6328, 0.6003, 0.5544], ["Lu", 0.3059, 0.5275, 0.3344], ["O", 0.0154, 0.8801, 0.4109], ["O", 0.9083, 0.1913, 0.6598], ["Al", 0.3522, 0.9677, 0.8214], ["Lu", 0.5759, 0.9279, 0.5946], ["O", 0.9084, 0.3257, 0.4742], ["Lu", 0.4376, 0.1765, 0.7305], ["Lu", 0.1092, 0.9234, 0.7164], ["O", 0.8786, 0.6743, 0.2834], ["O", 0.7705, 0.0955, 0.5563], ["Lu", 0.3649, 0.868, 0.2783], ["Lu", 0.8835, 0.9919, 0.5993], ["O", 0.2515, 0.3867, 0.6642], ["Lu", 0.3162, 0.2334, 0.3242], ["O", 0.8278, 0.4018, 0.5668], ["O", 0.653, 0.9336, 0.6935], ["O", 0.5088, 0.2779, 0.2828], ["O", 0.4429, 0.994, 0.3532], ["Al", 0.8142, 0.703, 0.6841], ["Lu", 0.9468, 0.5598, 0.6304], ["Al", 0.2761, 0.2434, 0.8009], ["O", 0.7241, 0.4572, 0.365], ["O", 0.1755, 0.3232, 0.8183], ["O", 0.6246, 0.2225, 0.4382], ["Lu", 0.9979, 0.2274, 0.3569], ["O", 0.5375, 0.0328, 0.7995], ["O", 0.8793, 0.0212, 0.2919], ["O", 0.7791, 0.6409, 0.4739], ["O", 0.3241, 0.1138, 0.8302], ["O", 0.8177, 0.3791, 0.2768], ["O", 0.5539, 0.1151, 0.6762], ["O", 0.3044, 0.1504, 0.4117], ["O", 0.7793, 0.1003, 0.9032], ["Lu", 0.5851, 0.5988, 0.8197], ["Lu", 0.7433, 0.1187, 0.4616], ["Lu", 0.2496, 0.5704, 0.8306], ["O", 0.3401, 0.8131, 0.8534], ["O", 0.4004, 0.6287, 0.7568], ["O", 0.2945, 0.9257, 0.7471], ["H", 0.6613, 0.0633, 0.2311], ["H", 0.5598, 0.654, 0.2783], ["H", 0.8528, 0.3426, 0.2468], ["H", 0.9071, 0.0602, 0.2526], ["H", 0.0405, 0.5185, 0.9175], ["H", 0.8544, 0.6986, 0.8324], ["H", 0.0177, 0.9503, 0.8324], ["H", 0.3764, 0.4806, 0.9092]]}, "definitions": "The barrier for holes is the channel's valence edge less the insulator's, and that for electrons is the insulator's conduction edge less the channel's. By our own rule, the glass's valence edge passes over one filled level for every 20 anions, which in oxides usually puts it 0.2 to 0.7 eV under the highest, and with nitrogen can put it further. Its conduction edge passes over up to as many empty levels that are spread over fewer than ten atoms.", "run_times": ["r²SCAN and HSE06 on the channel in our DFT code, 2 runs (3 to 12 atoms): 8 to 30 s each on 16 vCPUs (AMD EPYC, Intel Xeon).", "melt, quench and vibrations of the glass with PET-MAD, 6 runs (100 atoms): 1,459 to 2,030 s each on 4 vCPUs (AMD EPYC, Intel Xeon).", "r²SCAN relaxation of the glass in our DFT code, 6 runs (100 atoms): 178 to 624 s each on 16 vCPUs (AMD EPYC, Intel Xeon).", "levels of the glass in our DFT code, once with HSE06 and twice with dielectric-dependent PBE0, 6 runs (100 atoms): 453 to 827 s each on 16 vCPUs (AMD EPYC, Intel Xeon).", "melt and quench of the film with PET-MAD, 16 runs (122 atoms): 729 to 2,105 s each on 4 vCPUs (AMD EPYC, Intel Xeon).", "relaxation of the sheet on the film with PET-MAD and D3, 16 runs (158 atoms): 280 to 616 s each on 4 vCPUs (AMD EPYC, Intel Xeon).", "r²SCAN+rVV10 relaxation of the stack in our DFT code, 16 runs (158 atoms): 95 to 241 s each on 16 vCPUs (AMD EPYC, Intel Xeon)."]}